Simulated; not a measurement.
{"material": "amorphous Si₉₃O₇ at 2.329 g/cm³", "nominal_atomic_percent": {"O": 7.0, "Si": 93.0}, "how_its_cells_were_made": "Learned potentials (NEPs) cooled 6 melts of about 100 atoms (starting temperature 2000 to 2200 K) at 3.4 to 60 K/ps, at the stated density. Of several coolings of each, the amorphous one of lowest energy was annealed by the learned potential PET-MAD. The amorphous ones were 6 from NEP89. VASP, in r²SCAN+rVV10 without spin, then relaxed each glass's atoms at 0 K. Springs hindered gas molecules from forming while it was hot. The density is an input. So fast a quench leaves far more dangling bonds than a real film has, and the composition may really crystallise or unmix.", "cell": "Number 5 of 6. One cell's values scatter about the glass's.", "atoms_in_the_cell": {"O": 7, "Si": 93}, "structure": {"method": "A learned potential's quench, last relaxed in r²SCAN+rVV10 by our DFT code.", "cubic_cell_side_angstrom": 12.476, "positions_angstrom": {"O": [[0.47, 5.75, 10.99], [3.85, 2.07, 10.24], [2.28, 4.11, 10.22], [1.52, 5.0, 7.34], [6.16, 2.55, 9.28], [6.78, 4.8, 10.66], [2.31, 2.64, 8.1]], "Si": [[10.45, 5.14, 8.07], [2.42, 5.8, 4.29], [7.35, 3.57, 9.72], [10.65, 2.42, 2.23], [1.99, 1.72, 3.24], [10.65, 1.4, 8.31], [9.89, 11.21, 10.64], [7.13, 1.05, 5.96], [10.48, 1.46, 6.06], [6.23, 5.61, 2.89], [5.56, 5.93, 5.22], [3.03, 11.01, 8.11], [7.39, 1.16, 0.34], [5.19, 1.31, 9.73], [11.98, 2.9, 11.25], [12.03, 10.58, 9.74], [10.73, 11.72, 5.34], [3.61, 6.98, 10.51], [0.21, 6.91, 1.85], [0.16, 11.39, 1.19], [1.19, 4.38, 11.43], [9.35, 5.62, 0.57], [7.33, 12.07, 7.84], [1.64, 0.06, 6.84], [5.65, 0.1, 11.73], [4.72, 8.13, 5.43], [10.51, 7.17, 9.15], [8.35, 7.53, 10.03], [9.34, 6.24, 4.92], [1.15, 4.98, 2.57], [0.96, 6.05, 6.18], [3.49, 9.16, 1.84], [7.11, 7.88, 8.08], [7.52, 6.12, 6.49], [7.46, 5.99, 11.6], [0.98, 3.46, 7.53], [8.57, 2.24, 11.16], [4.86, 7.92, 8.86], [12.11, 3.05, 5.58], [10.03, 9.8, 6.45], [6.32, 10.36, 11.53], [11.91, 8.47, 3.38], [3.71, 6.2, 0.22], [5.39, 8.9, 0.55], [6.47, 9.64, 4.92], [5.32, 11.54, 4.18], [2.42, 2.56, 9.74], [8.3, 9.44, 3.32], [11.01, 7.33, 0.33], [8.81, 3.19, 3.45], [0.6, 11.37, 5.1], [10.15, 3.36, 0.09], [4.37, 9.34, 10.74], [8.46, 9.48, 11.24], [7.74, 9.91, 6.98], [10.72, 0.15, 1.8], [1.74, 12.03, 12.0], [11.6, 3.38, 9.0], [7.04, 2.04, 2.52], [1.12, 9.12, 4.82], [1.05, 8.2, 6.97], [1.64, 8.3, 10.76], [3.5, 2.4, 1.57], [2.9, 1.88, 5.45], [5.16, 3.43, 2.88], [9.39, 11.58, 3.46], [4.97, 12.28, 8.01], [5.89, 6.66, 0.79], [9.13, 12.03, 0.29], [3.35, 8.8, 7.31], [2.51, 4.34, 0.82], [9.95, 8.39, 4.56], [8.59, 2.79, 5.79], [4.83, 0.67, 5.85], [11.51, 9.0, 8.08], [11.2, 9.48, 1.36], [0.81, 1.12, 10.59], [3.75, 0.26, 0.6], [11.24, 5.22, 5.87], [3.05, 8.08, 3.87], [0.13, 3.07, 3.32], [8.57, 5.4, 2.84], [2.01, 7.89, 0.62], [8.88, 0.47, 9.5], [3.66, 11.35, 2.5], [0.03, 0.1, 8.62], [4.01, 4.09, 4.91], [7.33, 0.17, 3.81], [8.89, 9.83, 1.07], [12.11, 7.14, 10.8], [1.48, 11.96, 3.05], [8.33, 4.29, 7.65], [2.15, 10.46, 10.29]]}}, "density": {"method": "It's an input.", "g_per_cm3": 2.33}, "pressure": {"method": "The static pressure at that density, in r²SCAN+rVV10 by our DFT code.", "known_error": "It was within 1.5 GPa of VASP's in 19 films. It depends on the quench, and isn't a prediction of a deposited film's stress.", "gpa": 1.9}, "thermal_conductivity": {"method": "Calculated by the harmonic theory of Allen and Feldman, in r²SCAN+rVV10 without spin, by our plane-wave PAW DFT code. That relaxed the cell's atoms again at its volume, to 0.003 eV/Å, and found its force constants by perturbation theory, at 500 eV and the k-point (¼, ¼, ¼). They were interpolated to 4×4×4 wavevectors, with the long-ranged forces of the Born charges. A mode's diffusivity sums its couplings to the others by the heat flux, and we gave that sum's delta function a Gaussian's standard deviation of 1.1 meV, which is four spacings of the lower half of the modes. The modes have Bose–Einstein statistics, and the structure is frozen at every temperature. Anharmonicity, the long free paths of sound waves, any electrons' heat and a film's interfaces are left out.", "known_error": "It failed its check, and can read far too low. For 17 films of silicon nitride, silicon and carbon at room temperature, it gave a median 0.7 of the measured value, and 0.4 to 1.0 for eight in ten. It told them apart no better than one constant does. Hydrogenated silicon came out at a third of the measured value, and a bulk diamond-like carbon at under a tenth. Three carbon films read 0.8 to 1.5 at room temperature, and 0.4 to 0.9 at 100 K.", "cautions": ["Some of these results are doubtful; see the notes after them."], "at_300_k_w_per_m_k": 0.774, "along_x_y_and_z_at_300_k_w_per_m_k": [0.772, 0.803, 0.748], "by_temperature_w_per_m_k": {"100 K": 0.457, "150 K": 0.607, "200 K": 0.692, "250 K": 0.743, "300 K": 0.774, "400 K": 0.809, "500 K": 0.827, "600 K": 0.837}, "notes_on_the_results": {"cautions": ["In this cell, halving or doubling the Gaussian changes the value at 100 K by 13%."]}}, "dielectric_response": {"method": "Perturbation theory in r²SCAN+rVV10 by our DFT code, on a shifted 2×2×2 mesh, with the ions' part from the harmonic modes at Γ. One soft mode can dominate that part in a cell.", "known_error": "These weren't checked against measurements, and defect levels in a quenched cell's gap can inflate them. In 16 cells the electronic constant was a median 7% above that of a method in VASP, and the static one 11%.", "electronic_dielectric_constant": 14.6, "static_dielectric_constant": 16.5, "mean_born_charges_e": {"O": -2.77, "Si": 0.21}}, "run_times": ["r²SCAN+rVV10 relaxation, perturbation theory with a field and Allen–Feldman sums in our DFT code (100 atoms): 1,844 s on 16 vCPUs (AMD EPYC)."]}